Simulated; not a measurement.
{"formula": "BaMg2NiZn", "space_group": "P4/mmm", "property": "optical response and colour of a metal", "method": {"name": "r²SCAN", "program": "dft", "known_error": "In our tests on 21 metals, its reflectance near 633 nm missed the measured one by 4 percentage points in the median, but by 19 to 28 in copper, TiN and AuAl₂, and in an earlier test by 38 in VN."}, "notes": ["The spectrum is that of independent particles, without local fields or spin–orbit coupling. The free electrons' damping isn't calculated, but taken as 0.1 eV. The transitions between bands are smeared by 0.1 eV, and their lifetimes, which would smooth peaks and dips, are left out.", "A reflectance is a flat surface's at normal incidence, and the colour is that of its mirror reflection in daylight. They and ε are means over polarisations. The film is free-standing and has that mean ε, and the sunlight is AM1.5G. The sphere is far smaller than the wavelength, and a value for a range is a mean over photon energy.", "These are the figures of the magnetic order that is given, and can change much with that order. The plasma energy and colour can be far off if the moments are false.", "The lowest plasmon is taken as the first energy at which ε₁ rises through zero with an ε₂ under 2, or under 5 if that zero is sharp. The strongest peak of energy loss can lie far higher. Over 8 eV ε₁ often grazes zero, so the plasmon can be many eV wide, and another zero could have counted. Its energy hasn't been tested against measurement."], "caution": "The crystal's structure or ground state is in some doubt; see the notes after the results.", "structure": {"cell": {"a": 4.964, "c": 4.852}, "sites": [["Ba", "1a", 0, 0, 0], ["Mg", "2e", 0, 0.5, 0.5], ["Ni", "1d", 0.5, 0.5, 0.5], ["Zn", "1c", 0.5, 0.5, 0]], "relaxed_in": "r²SCAN", "starting_structure": "a calculated one from the Alexandria database"}, "values": {"unscreened_plasma_energy_of_free_electrons_eV": 3.33, "least_unscreened_plasma_energy_over_polarisations_eV": 3.14, "polarisation_of_plasmon_and_onset": "along c", "lowest_plasmon_eV": 9.92, "interband_onset_eV": null, "reflectance_percent": {"450 nm": 53, "550 nm": 49, "633 nm": 46, "650 nm": 46}, "permittivity_at_633_nm": {"ε1": 8.5, "ε2": 17}, "interband_ε2": {"0.5 eV": 22, "0.75 eV": 13, "1 eV": 5.5, "1.25 eV": 8.3, "1.5 eV": 11, "2 eV": 17, "3 eV": 14, "5 eV": 4.4}, "colour_CIELAB": {"L*": 75, "a*": -1, "b*": -4, "C*": 4}, "sunlight_absorbed_by_an_opaque_piece_percent": 52, "daylight_through_a_10_nm_film_percent": 24, "width_of_hyperbolic_range_eV": 0.0, "absorption_of_a_small_sphere_in_water_um2_per_um3": {"400 to 700 nm": 14, "700 to 1350 nm": 7.6}, "mean_interband_ε2_from_800_to_2500_nm": 11}, "ground_state": {"method": "r²SCAN", "program": "dft", "energy_above_hull_meV_per_atom": 103, "magnetic_order": "ferromagnetic"}, "notes_on_the_results": {"notes": ["The free electrons' plasma energy is 3.33 eV (3.1 across c and 3.7 along c). The plasmon is given for light polarised along c, where the crystal conducts best. That polarisation's ε₁ first rises through zero at 0.97 eV, but with an ε₂ of 7.1 that is too damped to count as a plasmon. The lowest zero that is sharp, or has little loss, is the plasmon at 9.92 eV.", "Up to 8 eV, the mean ε₂ of the transitions between bands has a local peak of 19 at 2.4 eV. For light polarised along c, the ε₂ of the transitions between bands is already over 1 at 0.3 eV, the lowest energy that is looked at, so no onset is given. A clear window, in which it stays under 1 just above the plasmon, is looked for only where the plasmon lies under 5 eV.", "Between 0.5 and 5 eV, a small sphere of it in water absorbs with its most prominent peak at 0.99 eV, where its cross-section for each volume is 14 μm² per μm³ and ε is −3.1 + 6.4i for the polarisation that absorbs most. By 5 eV that cross-section has risen further, to 119. The sphere's plasmon needs ε₁ near −3.5 and a small ε₂.", "From 0.97 eV to 1.05 eV, ε₁ is negative for one polarisation and positive for another, and that is the widest of several such stretches. But to count as hyperbolic it has to be larger in size than ε₂ in both, and no such range is 0.05 eV wide. Within that stretch it comes nearest at 1.01 eV, where ε is −2.1 + 6.2i across c and 2.5 + 7.2i along c.", "The remaining notes are on the crystal's structure and ground state.", "DFT often gives a metal weak moments that the real one lacks, so this one's may not be real."]}, "run_times": {"this_property": ["r²SCAN single point with independent-particle optics (5 atoms, 686 k-points, 75 bands, k·p interpolation between the k-points, spin-polarised): 77 s on 4 vCPUs (AMD EPYC)."]}}